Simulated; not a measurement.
{"series": "Ir(Cp)* → Ir* + (Cp)* (Cp is cyclopentadienyl, C5H5), on the clean faces of conductors", "what_changes": "the face", "about": "These values are gathered from the members' own records, and the series may have further members that aren't given here. A pair of members is compared in the methods that have both. The methods disagree on it if two put it in opposite orders, each by more than any stated margin, and it's otherwise too close to tell if one is within that margin. Signs are counted likewise. A percentage is null where the mean size is within the margin. Agreement between methods doesn't show that they're right.", "quantities": [{"quantity": "the reaction's energy, in eV", "methods_and_checks": ["Plane-wave PAW DFT. rev-vdW-DF2 made the structures and vibrations, from starts that learned potentials proposed, and r²SCAN+rVV10, optB88-vdW and RPBE are single points on those structures. optB88-vdW is close kin to rev-vdW-DF2, so their agreement shows little, and RPBE has no dispersion, so it binds large fragments too weakly. A star marks what is adsorbed. Each fragment is alone in its cell on a clean face, where a film that grows is crowded and rough. Energies are electronic, with no zero-point energy unless they say so. Against 9 binding energies of H, O and small molecules on Ru, Rh and Ir, derived from measurements, the mean absolute error was 0.33 eV (29% of the mean size) in rev-vdW-DF2, 0.49 (43%) in r²SCAN+rVV10, 0.33 (29%) in optB88-vdW and 0.29 (25%) in RPBE. In rev-vdW-DF2, all of them were too strong. RPBE's error is mostly that of NH₃ and two alkanes, which it binds too weakly or not at all. In rev-vdW-DF2, 7 differences between them of over 0.2 eV (0.61 on average) were 25% off, and 100% had the right sign. So rev-vdW-DF2 missed our pass mark (0.2 eV and 25%, with differences under 50% off and 85% right in sign). Trends between faces are barely tested. No measured case had a halogen, a precursor or a large ligand, or was on Mo or a compound. In all 26 whole reactions that were checked against tabulated enthalpies (of metal halides, carbonyls and RuO₄), all four methods put the way from the gaseous precursor to the film too far uphill, by a mean 1.6 to 1.9 eV a molecule (47% to 57% of the mean size). Their spread doesn't show this error, and how it's shared among the steps is unknown."], "members": [{"member": "Ir(100)", "rev-vdW-DF2": -0.16, "r²SCAN+rVV10": -0.14, "optB88-vdW": -0.13, "RPBE": 0.44}, {"member": "Ir(111)", "rev-vdW-DF2": 0.58, "r²SCAN+rVV10": 0.58, "optB88-vdW": 0.65, "RPBE": 1.27}, {"member": "Ir(211)", "rev-vdW-DF2": -0.03, "r²SCAN+rVV10": -0.06, "optB88-vdW": -0.01, "RPBE": 0.07}, {"member": "IrAl(110)", "rev-vdW-DF2": 1.02, "r²SCAN+rVV10": 1.15, "optB88-vdW": 1.03, "RPBE": 1.39}, {"member": "IrSi(011)", "rev-vdW-DF2": 1.33, "r²SCAN+rVV10": 1.62, "optB88-vdW": 1.18, "RPBE": 1.76}], "agreement": {"margin": 0.05, "all methods but RPBE": {"on_each_member's_sign": {"agree": 4, "disagree": 0, "too_close_to_tell": 1}, "on_each_pair's_order": {"agree": 10, "disagree": 0}}, "all methods": {"on_each_member's_sign": {"agree": 3, "disagree": 2}, "on_each_pair's_order": {"agree": 9, "disagree": 1}}, "r²SCAN+rVV10 against rev-vdW-DF2": {"on_each_member's_sign": {"agree": 4, "disagree": 0, "too_close_to_tell": 1}, "on_each_pair's_order": {"agree": 10, "disagree": 0}, "mean_difference": 0.082, "mean_absolute_difference_as_percent_of_the_mean_size": 15.1, "mean_absolute_difference_in_changes_between_members_as_percent_of_their_mean_size": 19.1}, "optB88-vdW against rev-vdW-DF2": {"on_each_member's_sign": {"agree": 4, "disagree": 0, "too_close_to_tell": 1}, "on_each_pair's_order": {"agree": 10, "disagree": 0}, "mean_difference": -0.004, "mean_absolute_difference_as_percent_of_the_mean_size": 9.0, "mean_absolute_difference_in_changes_between_members_as_percent_of_their_mean_size": 11.4}, "RPBE against rev-vdW-DF2": {"on_each_member's_sign": {"agree": 3, "disagree": 1, "too_close_to_tell": 1}, "on_each_pair's_order": {"agree": 9, "disagree": 1}, "mean_difference": 0.438, "mean_absolute_difference_as_percent_of_the_mean_size": 70.2, "mean_absolute_difference_in_changes_between_members_as_percent_of_their_mean_size": 35.0}}}, {"quantity": "the barrier, as the rise from the reactants to the highest of them, the top and the products, in eV", "methods_and_checks": ["Plane-wave PAW DFT. rev-vdW-DF2 made the structures and vibrations, from starts that learned potentials proposed, and r²SCAN+rVV10, optB88-vdW and RPBE are single points on those structures. optB88-vdW is close kin to rev-vdW-DF2, so their agreement shows little, and RPBE has no dispersion, so it binds large fragments too weakly. A star marks what is adsorbed. Each fragment is alone in its cell on a clean face, where a film that grows is crowded and rough. Energies are electronic, with no zero-point energy unless they say so. Against 15 barriers of small molecules on Ru, Rh, Ir and NiAl, derived from measurements (three are those of functionals that match molecular beams, one of them RPBE), the mean absolute error was 0.41 eV (46% of the mean size) in rev-vdW-DF2, 0.50 (55%) in r²SCAN+rVV10, 0.35 (39%) in optB88-vdW and 0.16 (18%) in RPBE. On average rev-vdW-DF2 put the 7 from the gas 0.56 eV (77%) too low, the 5 splittings on the surface 0.29 eV (31%) too low and the 3 recombinations 0.28 eV (22%) too high. In rev-vdW-DF2, 29 differences between them of over 0.2 eV (0.87 on average) were 58% off, and 86% had the right sign. So rev-vdW-DF2 missed our pass mark (0.2 eV and 25%, with differences under 50% off and 85% right in sign). RPBE met it. Trends between faces are barely tested. No measured case had a halogen, a precursor or a large ligand, or was on Mo or a silicide. In all 26 whole reactions that were checked against tabulated enthalpies (of metal halides, carbonyls and RuO₄), all four methods put the way from the gaseous precursor to the film too far uphill, by a mean 1.6 to 1.9 eV a molecule (47% to 57% of the mean size). Their spread doesn't show this error, and how it's shared among the steps is unknown."], "members": [{"member": "Ir(100)", "note": "The Ir–C distance is already 2.54 Å in the minimum before this saddle, which is past what counts as a bond.", "rev-vdW-DF2": 1.41, "r²SCAN+rVV10": 1.49, "optB88-vdW": 1.42, "RPBE": 2.08}, {"member": "Ir(111)", "rev-vdW-DF2": 1.16, "r²SCAN+rVV10": 1.19, "optB88-vdW": 1.24, "RPBE": 1.9}, {"member": "Ir(211)", "note": "On the lowest proposed path DFT found no saddle, and its products relaxed straight back to the reactants. The path may rise further, so the barrier is a lower bound for it.", "rev-vdW-DF2": 0.61, "r²SCAN+rVV10": 0.65, "optB88-vdW": 0.54, "RPBE": 0.66}, {"member": "IrAl(110)", "rev-vdW-DF2": 1.54, "r²SCAN+rVV10": 1.67, "optB88-vdW": 1.49, "RPBE": 1.93}, {"member": "IrSi(011)", "note": "The reactants are still whole on both sides of this saddle, so it only changes how they're bound. ", "rev-vdW-DF2": 1.87, "r²SCAN+rVV10": 2.18, "optB88-vdW": 1.76, "RPBE": 2.22}], "agreement": {"margin": 0.05, "all methods but RPBE": {"on_each_member's_sign": {"agree": 5, "disagree": 0}, "on_each_pair's_order": {"agree": 10, "disagree": 0}}, "all methods": {"on_each_member's_sign": {"agree": 5, "disagree": 0}, "on_each_pair's_order": {"agree": 8, "disagree": 1, "too_close_to_tell": 1}}, "r²SCAN+rVV10 against rev-vdW-DF2": {"on_each_member's_sign": {"agree": 5, "disagree": 0}, "on_each_pair's_order": {"agree": 10, "disagree": 0}, "mean_difference": 0.118, "mean_absolute_difference_as_percent_of_the_mean_size": 9.0, "mean_absolute_difference_in_changes_between_members_as_percent_of_their_mean_size": 22.4}, "optB88-vdW against rev-vdW-DF2": {"on_each_member's_sign": {"agree": 5, "disagree": 0}, "on_each_pair's_order": {"agree": 10, "disagree": 0}, "mean_difference": -0.028, "mean_absolute_difference_as_percent_of_the_mean_size": 4.9, "mean_absolute_difference_in_changes_between_members_as_percent_of_their_mean_size": 15.9}, "RPBE against rev-vdW-DF2": {"on_each_member's_sign": {"agree": 5, "disagree": 0}, "on_each_pair's_order": {"agree": 8, "disagree": 1, "too_close_to_tell": 1}, "mean_difference": 0.44, "mean_absolute_difference_as_percent_of_the_mean_size": 33.4, "mean_absolute_difference_in_changes_between_members_as_percent_of_their_mean_size": 58.6}}}]}